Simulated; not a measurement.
{"formula": "V5Cr4Ir", "space_group": "P4/mmm", "property": "electric field gradients and quadrupole couplings", "method": {"name": "r²SCAN", "program": "dft", "known_error": "These runs use the DFT code's usual PAW data, as the ground state did."}, "notes": ["The gradients are for atoms at rest. Vzz is the tensor's principal value of largest size. A coupling is the size of eQVzz/h, for the isotope's tabulated quadrupole moment Q (Stone, IAEA, INDC(NDS)-0833, 2021). A site's number counts its element's sites in the structure's order.", "Spin–orbit coupling is left out, which can move the gradients at and beside Ir. In our tests it moved some heavy elements' by next to nothing, and Bi's in Bi₂Se₃ by over half.", "The gradients are those of the magnetic state, whose order, uneven filling of the orbitals or slight distortion can give a site a gradient or an asymmetry that the structure's symmetry forbids. Where it makes a site's atoms differ, the largest is given. An NQR line leaves out the hyperfine field of that order, which would split it.", "The remaining notes are on the crystal's structure and ground state.", "r²SCAN puts the magnetic metals Cr, Fe and Co too low in energy beside many of their compounds, so one that has been made can seem unstable, most of all where that element is among its competing phases.", "r²SCAN can give a metal moments that are too large, or that the real one lacks, and can choose the wrong order."], "structure": {"cell": {"a": 2.943, "c": 14.824}, "sites": [["V", "1a", 0, 0, 0], ["V", "2g", 0, 0, 0.198], ["V", "2g", 0, 0, 0.391], ["Cr", "2h", 0.5, 0.5, 0.0992], ["Cr", "2h", 0.5, 0.5, 0.298], ["Ir", "1d", 0.5, 0.5, 0.5]], "relaxed_in": "r²SCAN", "starting_structure": "a calculated one from the Alexandria database"}, "values": {"sites": {"V1": {"Vzz_1e21_V_per_m2": null}, "V2": {"Vzz_1e21_V_per_m2": -0.45, "asymmetry": 0.0, "isotope": "51V", "quadrupole_coupling_size_MHz": 0.564, "highest_NQR_line_MHz": 0.121}, "V3": {"Vzz_1e21_V_per_m2": -0.17, "asymmetry": 0.0, "isotope": "51V", "quadrupole_coupling_size_MHz": 0.209, "highest_NQR_line_MHz": 0.045}, "Cr1": {"Vzz_1e21_V_per_m2": null}, "Cr2": {"Vzz_1e21_V_per_m2": 1.75, "asymmetry": 0.0, "isotope": "53Cr", "quadrupole_coupling_size_MHz": 6.35, "highest_NQR_line_MHz": 3.18}, "Ir": {"Vzz_1e21_V_per_m2": -11.1, "asymmetry": 0.0, "Vzz_axis": "along c", "isotope": "191Ir", "quadrupole_coupling_size_MHz": 219, "highest_NQR_line_MHz": 109}}}, "ground_state": {"method": "r²SCAN", "program": "dft", "energy_above_hull_meV_per_atom": 102, "magnetic_order": "ferrimagnetic"}, "notes_on_the_results": {"notes": ["In 10²¹ V/m², Vzz comes out as +0.02 (asymmetry 0.00) at V1 and +0.1 (asymmetry 0.00) at Cr1. That isn't given as a value, since it changes much with the k-points.", "By Löwdin's projections in the DFT code, Ir's d orbitals hold 7.94 electrons, and dxy + dx²−y² − (dxz + dyz)/2 − dz² is +0.02, with z along the axis of Vzz. These counts move charge from anions to cations, so they compare only between sites with like neighbours, and to about 0.03 electron. A positive imbalance makes Vzz more positive, but uneven p orbitals, which aren't counted, often outweigh it.", "The gradient at Ir is less sure than the known error says.", "At V2, V3 and Cr2, a coarser mesh of k-points may change the gradient by up to a quarter, or by 0.04 × 10²¹ V/m² where it is small."]}, "run_times": {"this_property": ["r²SCAN single point with electric field gradients (10 atoms, 3,136 k-points, spin-polarised): 2.0 min on 16 vCPUs (Intel Xeon).", "r²SCAN single point with electric field gradients on a coarser k-mesh as a check (10 atoms, 1,350 k-points, spin-polarised): 5.5 min on 4 vCPUs (Intel Xeon).", "r²SCAN single point (10 atoms, 676 k-points, spin-polarised): 1.9 min on 4 vCPUs (AMD EPYC).", "Together these used 62 vCPU-minutes."]}}